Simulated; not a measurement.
{"series": "Responses to fields and strains: AlN with n Gd on cation sites, in a cell of 48 formula units, as a film at +1% strain", "what_changes": "the number n", "about": "These values are gathered from the members' own records, and the series may have further members that aren't given here. A pair of members is compared in the methods that have both. The methods disagree on it if two put it in opposite orders, each by more than any stated margin, and it's otherwise too close to tell if one is within that margin. Signs are counted likewise. A percentage is null where the mean size is within the margin. Agreement between methods doesn't show that they're right.", "quantities": [{"quantity": "the wurtzite phase's static permittivity along c", "methods_and_checks": ["DFT, for one domain at 0 K, from structures that the learned potential PET-MAD proposed. Each functional has its own relaxations. Against measurements, the static permittivity of stress-free cells in r²SCAN+rVV10 had errors of −35 to +15% (9 values) in AlN and its alloys."], "members": [{"member": "n = 0 (Al48N48)", "r²SCAN+rVV10": 9.34, "r²SCAN": 9.35, "PBEsol": 10.02, "LDA": 9.75}, {"member": "n = 4 (Al44Gd4N48)", "r²SCAN+rVV10": 10.55, "r²SCAN": 10.58, "PBEsol": 11.3, "LDA": 11.02}, {"member": "n = 8 (Al40Gd8N48)", "r²SCAN+rVV10": 11.68, "r²SCAN": 11.73, "PBEsol": 12.5, "LDA": 12.21}, {"member": "n = 16 (Al32Gd16N48)", "r²SCAN+rVV10": 14.35, "r²SCAN": 14.48, "PBEsol": 15.14, "LDA": 14.77}], "agreement": {"margin": 0.05, "all methods": {"on_each_member's_sign": {"agree": 4, "disagree": 0}, "on_each_pair's_order": {"agree": 6, "disagree": 0}}, "r²SCAN against r²SCAN+rVV10": {"on_each_member's_sign": {"agree": 4, "disagree": 0}, "on_each_pair's_order": {"agree": 6, "disagree": 0}, "mean_difference": 0.055, "mean_absolute_difference_as_percent_of_the_mean_size": 0.5, "mean_absolute_difference_in_changes_between_members_as_percent_of_their_mean_size": 2.4}, "PBEsol against r²SCAN+rVV10": {"on_each_member's_sign": {"agree": 4, "disagree": 0}, "on_each_pair's_order": {"agree": 6, "disagree": 0}, "mean_difference": 0.76, "mean_absolute_difference_as_percent_of_the_mean_size": 6.6, "mean_absolute_difference_in_changes_between_members_as_percent_of_their_mean_size": 2.8}, "LDA against r²SCAN+rVV10": {"on_each_member's_sign": {"agree": 4, "disagree": 0}, "on_each_pair's_order": {"agree": 6, "disagree": 0}, "mean_difference": 0.458, "mean_absolute_difference_as_percent_of_the_mean_size": 4.0, "mean_absolute_difference_in_changes_between_members_as_percent_of_their_mean_size": 2.5}}}, {"quantity": "the wurtzite phase's e33, in C/m²", "methods_and_checks": ["DFT, for one domain at 0 K, from structures that the learned potential PET-MAD proposed. Each functional has its own relaxations. Against measurements, the constants e of stress-free cells in r²SCAN+rVV10 had errors of −13 to +24% (14 values) in AlN and its alloys."], "members": [{"member": "n = 0 (Al48N48)", "r²SCAN+rVV10": 1.69, "r²SCAN": 1.65, "PBEsol": 1.78, "LDA": 1.84}, {"member": "n = 4 (Al44Gd4N48)", "r²SCAN+rVV10": 1.81, "r²SCAN": 1.76, "PBEsol": 1.93, "LDA": 2.0}, {"member": "n = 8 (Al40Gd8N48)", "r²SCAN+rVV10": 1.77, "r²SCAN": 1.73, "PBEsol": 1.92, "LDA": 1.99}, {"member": "n = 16 (Al32Gd16N48)", "r²SCAN+rVV10": 1.99, "r²SCAN": 1.93, "PBEsol": 2.14, "LDA": 2.21}], "agreement": {"margin": 0.015, "all methods": {"on_each_member's_sign": {"agree": 4, "disagree": 0}, "on_each_pair's_order": {"agree": 5, "disagree": 0, "too_close_to_tell": 1}}, "r²SCAN against r²SCAN+rVV10": {"on_each_member's_sign": {"agree": 4, "disagree": 0}, "on_each_pair's_order": {"agree": 6, "disagree": 0}, "mean_difference": -0.0475, "mean_absolute_difference_as_percent_of_the_mean_size": 2.6, "mean_absolute_difference_in_changes_between_members_as_percent_of_their_mean_size": 7.4}, "PBEsol against r²SCAN+rVV10": {"on_each_member's_sign": {"agree": 4, "disagree": 0}, "on_each_pair's_order": {"agree": 5, "disagree": 0, "too_close_to_tell": 1}, "mean_difference": 0.128, "mean_absolute_difference_as_percent_of_the_mean_size": 7.0, "mean_absolute_difference_in_changes_between_members_as_percent_of_their_mean_size": 22.3}, "LDA against r²SCAN+rVV10": {"on_each_member's_sign": {"agree": 4, "disagree": 0}, "on_each_pair's_order": {"agree": 5, "disagree": 0, "too_close_to_tell": 1}, "mean_difference": 0.195, "mean_absolute_difference_as_percent_of_the_mean_size": 10.7, "mean_absolute_difference_in_changes_between_members_as_percent_of_their_mean_size": 25.5}}}, {"quantity": "the wurtzite phase's d33 with its plane clamped, in pm/V", "methods_and_checks": ["DFT, for one domain at 0 K, from structures that the learned potential PET-MAD proposed. Each functional has its own relaxations. Against measurements, the constants d of stress-free cells in r²SCAN+rVV10 had errors of −22 to +28% (9 values) in AlN and its alloys."], "members": [{"member": "n = 0 (Al48N48)", "r²SCAN+rVV10": 4.78, "r²SCAN": 4.65, "PBEsol": 5.5, "LDA": 5.43}, {"member": "n = 4 (Al44Gd4N48)", "r²SCAN+rVV10": 5.81, "r²SCAN": 5.64, "PBEsol": 6.78, "LDA": 6.7}, {"member": "n = 8 (Al40Gd8N48)", "r²SCAN+rVV10": 6.21, "r²SCAN": 6.06, "PBEsol": 7.41, "LDA": 7.3}, {"member": "n = 16 (Al32Gd16N48)", "r²SCAN+rVV10": 8.7, "r²SCAN": 8.5, "PBEsol": 10.21, "LDA": 10.04}], "agreement": {"margin": 0.05, "all methods": {"on_each_member's_sign": {"agree": 4, "disagree": 0}, "on_each_pair's_order": {"agree": 6, "disagree": 0}}, "r²SCAN against r²SCAN+rVV10": {"on_each_member's_sign": {"agree": 4, "disagree": 0}, "on_each_pair's_order": {"agree": 6, "disagree": 0}, "mean_difference": -0.162, "mean_absolute_difference_as_percent_of_the_mean_size": 2.5, "mean_absolute_difference_in_changes_between_members_as_percent_of_their_mean_size": 1.9}, "PBEsol against r²SCAN+rVV10": {"on_each_member's_sign": {"agree": 4, "disagree": 0}, "on_each_pair's_order": {"agree": 6, "disagree": 0}, "mean_difference": 1.1, "mean_absolute_difference_as_percent_of_the_mean_size": 17.3, "mean_absolute_difference_in_changes_between_members_as_percent_of_their_mean_size": 21.4}, "LDA against r²SCAN+rVV10": {"on_each_member's_sign": {"agree": 4, "disagree": 0}, "on_each_pair's_order": {"agree": 6, "disagree": 0}, "mean_difference": 0.992, "mean_absolute_difference_as_percent_of_the_mean_size": 15.6, "mean_absolute_difference_in_changes_between_members_as_percent_of_their_mean_size": 18.7}}}, {"quantity": "the wurtzite phase's thickness coupling kt², in %", "methods_and_checks": ["DFT, for one domain at 0 K, from structures that the learned potential PET-MAD proposed. Each functional has its own relaxations. Against measurements, the coupling of stress-free cells in r²SCAN+rVV10 had errors of −4 to +94% (7 values) in AlN and its alloys."], "members": [{"member": "n = 0 (Al48N48)", "r²SCAN+rVV10": 8.9, "r²SCAN": 8.5, "PBEsol": 10.0, "LDA": 10.4}, {"member": "n = 4 (Al44Gd4N48)", "r²SCAN+rVV10": 10.1, "r²SCAN": 9.6, "PBEsol": 11.6, "LDA": 12.1}, {"member": "n = 8 (Al40Gd8N48)", "r²SCAN+rVV10": 9.6, "r²SCAN": 9.1, "PBEsol": 11.4, "LDA": 11.8}, {"member": "n = 16 (Al32Gd16N48)", "r²SCAN+rVV10": 12.0, "r²SCAN": 11.4, "PBEsol": 14.0, "LDA": 14.5}], "agreement": {"margin": 0.15, "all methods": {"on_each_member's_sign": {"agree": 4, "disagree": 0}, "on_each_pair's_order": {"agree": 6, "disagree": 0}}, "r²SCAN against r²SCAN+rVV10": {"on_each_member's_sign": {"agree": 4, "disagree": 0}, "on_each_pair's_order": {"agree": 6, "disagree": 0}, "mean_difference": -0.5, "mean_absolute_difference_as_percent_of_the_mean_size": 4.9, "mean_absolute_difference_in_changes_between_members_as_percent_of_their_mean_size": 6.1}, "PBEsol against r²SCAN+rVV10": {"on_each_member's_sign": {"agree": 4, "disagree": 0}, "on_each_pair's_order": {"agree": 6, "disagree": 0}, "mean_difference": 1.6, "mean_absolute_difference_as_percent_of_the_mean_size": 15.8, "mean_absolute_difference_in_changes_between_members_as_percent_of_their_mean_size": 30.6}, "LDA against r²SCAN+rVV10": {"on_each_member's_sign": {"agree": 4, "disagree": 0}, "on_each_pair's_order": {"agree": 6, "disagree": 0}, "mean_difference": 2.05, "mean_absolute_difference_as_percent_of_the_mean_size": 20.2, "mean_absolute_difference_in_changes_between_members_as_percent_of_their_mean_size": 32.7}}}, {"quantity": "the wurtzite phase's C33, in GPa", "methods_and_checks": ["DFT, for one domain at 0 K, from structures that the learned potential PET-MAD proposed. Each functional has its own relaxations. Against measurements, the stiffness of stress-free cells in r²SCAN+rVV10 had errors of −16 to +14% (19 values) in AlN and its alloys."], "members": [{"member": "n = 0 (Al48N48)", "r²SCAN+rVV10": 355.0, "r²SCAN": 355.0, "PBEsol": 325.0, "LDA": 340.0}, {"member": "n = 4 (Al44Gd4N48)", "r²SCAN+rVV10": 312.0, "r²SCAN": 312.0, "PBEsol": 284.0, "LDA": 298.0}, {"member": "n = 8 (Al40Gd8N48)", "r²SCAN+rVV10": 286.0, "r²SCAN": 285.0, "PBEsol": 259.0, "LDA": 272.0}, {"member": "n = 16 (Al32Gd16N48)", "r²SCAN+rVV10": 229.0, "r²SCAN": 228.0, "PBEsol": 210.0, "LDA": 220.0}], "agreement": {"margin": 1.5, "all methods": {"on_each_member's_sign": {"agree": 4, "disagree": 0}, "on_each_pair's_order": {"agree": 6, "disagree": 0}}, "r²SCAN against r²SCAN+rVV10": {"on_each_member's_sign": {"agree": 4, "disagree": 0}, "on_each_pair's_order": {"agree": 6, "disagree": 0}, "mean_difference": -0.5, "mean_absolute_difference_as_percent_of_the_mean_size": 0.2, "mean_absolute_difference_in_changes_between_members_as_percent_of_their_mean_size": 1.0}, "PBEsol against r²SCAN+rVV10": {"on_each_member's_sign": {"agree": 4, "disagree": 0}, "on_each_pair's_order": {"agree": 6, "disagree": 0}, "mean_difference": -26.0, "mean_absolute_difference_as_percent_of_the_mean_size": 8.8, "mean_absolute_difference_in_changes_between_members_as_percent_of_their_mean_size": 8.4}, "LDA against r²SCAN+rVV10": {"on_each_member's_sign": {"agree": 4, "disagree": 0}, "on_each_pair's_order": {"agree": 6, "disagree": 0}, "mean_difference": -13.0, "mean_absolute_difference_as_percent_of_the_mean_size": 4.4, "mean_absolute_difference_in_changes_between_members_as_percent_of_their_mean_size": 4.5}}}]}